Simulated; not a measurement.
{"step": "Al(CH3)3* + MoF6* → Al(CH3)3F* + MoF5*", "face": "Mo(111)", "about": "Part of a network of reactions for the thermal atomic layer deposition of Mo on itself. The slab was cut from the crystal at rev-vdW-DF2's lattice (a = 3.149 Å), and is 9.7 Å thick, with its lowest 50% of atoms held. In rev-vdW-DF2 its surface energy is 8% above that of the lowest face that was tried, (110). In rev-vdW-DF2's tests of this slab with Cl, CO and an adatom, a finer k-mesh than the energies' moved an energy of adsorption by up to 0.03 eV (1.5%), a wider cell (where the site was the same) by 0.010 eV (0.6%), and more held layers by 0.06 eV (3.7%), where the percentages are of those energies' mean size.", "method": "Plane-wave PAW DFT in our DFT code. rev-vdW-DF2 made the structures and vibrations, from starts that learned potentials proposed, and r²SCAN+rVV10, optB88-vdW and RPBE are single points on those structures. optB88-vdW is close kin to rev-vdW-DF2, so their agreement shows little, and RPBE has no dispersion, so it binds large fragments too weakly. A star marks what is adsorbed. Each fragment is alone in its cell on a clean face, where a film that grows is crowded and rough. Energies are electronic, with no zero-point energy unless they say so. The slab is Mo108, with its lowest 54 atoms held, in a cell of 1.55 nm² by 30 Å, with a dipole correction. Its k-mesh is 2×2 shifted for structures and 2×2 shifted for energies, which are extrapolated from a Gaussian smearing of 0.2 eV. Each energy had a search for lower electronic states. rev-vdW-DF2's also tested for a magnet, and the other methods have spin only where it found one. Wavenumbers are with the slab held still, so by the reduced mass the stretch of a bond to one of its atoms is too low, by up to about half where that atom is much the lighter. Reactants and products are each at their lowest found, and apart, from runs that aren't among those timed here. For a metal complex that any cycle doses, a whole silane, H2, O2, O3 and N2O, that is only among the forms in which it lands from the gas. Atoms count as bonded within 1.22 times the sum of their covalent radii plus 0.1 Å, and hollows of different stacking aren't told apart.", "search": "The learned potential PET-MAD began 36 scans and 80 guesses with the bonds half made, and refined the lowest. Another learned potential climbed from 32 copies of the lowest tops. DFT tried 1 of the lowest paths, and a lower one may exist. Moves between sites and conformers are taken to be faster than the step. One calculator jumped between all these structures, which is the likely cause of any warning on its trajectory's energy.", "known_errors": ["Against 15 barriers of small molecules on Ru, Rh, Ir and NiAl, derived from measurements (three are those of functionals that match molecular beams, one of them RPBE), the mean absolute error was 0.41 eV (46% of the mean size) in rev-vdW-DF2, 0.50 (55%) in r²SCAN+rVV10, 0.35 (39%) in optB88-vdW and 0.16 (18%) in RPBE. On average rev-vdW-DF2 put the 7 from the gas 0.56 eV (77%) too low, the 5 splittings on the surface 0.29 eV (31%) too low and the 3 recombinations 0.28 eV (22%) too high. In rev-vdW-DF2, 29 differences between them of over 0.2 eV (0.87 on average) were 58% off, and 86% had the right sign. So rev-vdW-DF2 missed our pass mark (0.2 eV and 25%, with differences under 50% off and 85% right in sign). RPBE met it. Trends between faces are barely tested. No measured case had a halogen, a precursor or a large ligand, or was on Mo or a silicide.", "In all 26 whole reactions that were checked against tabulated enthalpies (of metal halides, carbonyls and RuO₄), all four methods put the way from the gaseous precursor to the film too far uphill, by a mean 1.6 to 1.9 eV a molecule (47% to 57% of the mean size). Their spread doesn't show this error, and how it's shared among the steps is unknown.", "A random 162 steps were searched again on PET-MAD alone, about three times as hard and from another seed. In rev-vdW-DF2 its top was over 0.1 eV lower (about 14% of a typical barrier) in 24, and that much higher in 11. Only 10 of the lower ones were converged saddles that lead to the products, and those were at most 0.5 eV lower.", "As a test of the program alone, VASP made r²SCAN+rVV10 single points on the same structures for 1099 steps of smaller fragments without spin. Its barriers differed from our DFT code's by a mean 0.004 eV (0.6% of their mean size), and by at most 0.03."], "outcome": "On the lowest proposed path DFT couldn't converge this step's saddle, so the barrier is only an estimate, which may be too high or too low. The top is no stationary point: DFT relaxed it with its reacting coordinates held where PET-MAD's path was highest, and with springs on any other bond within the adsorbate that was about to part. ", "reaction_energy_eV": {"rev-vdW-DF2": -1.21, "r²SCAN+rVV10": -1.18, "optB88-vdW": -1.28, "RPBE": -0.71, "range": "0.57 eV, 52% of their mean size (0.10 eV without RPBE)", "signs": "agree"}, "in_rev-vdW-DF2": {"apart": {"Al(CH3)3*": "Al to 7 Mo; C to 1 Mo (×3)", "MoF6*": "F to 1 Mo (×3)", "Al(CH3)3F*": "C to 1 Mo (×2); H to 1 Mo (×2); F to 1 Mo", "MoF5*": "Mo to 7 Mo; F to 2 Mo (×2); F to 1 Mo (×2)"}, "at_the_top": {"bonds_to_the_slab_Å": {"Al1–Mo(s)": [2.7, 2.75, 2.76, 2.86, 3.1, 3.21, 3.32], "C2–Mo(s)": [2.26], "C6–Mo(s)": [2.3], "C10–Mo(s)": [2.26], "Mo14–Mo(s)": [3.2, 3.43], "F15–Mo(s)": [1.99], "F16–Mo(s)": [2.1], "F20–Mo(s)": [2.01]}, "own_bonds_Å": {"Al1–C2": 2.21, "Al1–C6": 2.16, "Al1–C10": 2.16, "Mo14–F15": 2.15, "Mo14–F16": 2.18, "Mo14–F17": 1.88, "Mo14–F18": 1.87, "Mo14–F19": 1.96, "Mo14–F20": 2.14}, "bader_charge_e": -1.77, "bader_charges_e": {"Al1": 1.77, "C2": -0.71, "C6": -0.73, "C10": -0.75, "Mo14": 2.21, "F15": -0.68, "F16": -0.72, "F17": -0.57, "F18": -0.57, "F19": -0.65, "F20": -0.7}, "work_function_eV": {"clean": 4.27, "with_it": 4.87}, "d_band_centre_of_the_bonded_atoms_when_clean_eV": -0.15, "moment_of_the_cell_μB": 1.3, "largest_move_of_a_slab_atom_Å": 0.15, "wavenumbers_cm-1": "29 33 55 72 86 89 112 127 138 149 166 180 189 191 210 219 223 226 233 239 258 271 272 285 287 322 327 352 395 416 431 466 470 478 500 513 568 584 597 615 620 641 1162 1170 1186 1351 1354 1365 1380 1382 1388 2777 2787 2788 2910 2922 2923 2963 2965 2975"}}, "notes": ["MoF6* is taken as it lands from the gas, with no full bond from its Mo to the slab. A form with one may be much lower, and may be the one in which it lands on another face.", "Whatever has over nine atoms other than H is in a wider cell than the rest. Each energy is taken against its own cell's clean slab.", "Past the top further bonds part, to give Al(CH3)2F* + MoF5* + CH3*, so the path doesn't end at the equation's products, and any backward rate follows only from detailed balance."], "notes_on_the_results": {"doubts": ["The minimum just before the top, with the reactants side by side, lies 0.30 eV below them apart, so the barrier from there is that much higher."]}, "run_times": ["a search for a fragment's poses with the learned potential PET-MAD (121 atoms): 1,332 s on 16 vCPUs (AMD EPYC).", "a search for a step's saddles with the learned potential PET-MAD (128 atoms): 2,141 s on 16 vCPUs (Intel Xeon).", "a run of our DFT code that needed more memory (128 atoms): 15,698 s on 16 vCPUs (Intel Xeon).", "rev-vdW-DF2 search for a saddle and its ends in our DFT code, with the learned potential PET-MAD choosing the steps (128 atoms): 21,808 s on 32 vCPUs (AMD EPYC).", "rev-vdW-DF2 relaxation of a slab in our DFT code (108 atoms): 110 s on 16 vCPUs (AMD EPYC).", "rev-vdW-DF2 single point on a slab in our DFT code, with a search for lower electronic states, 3 runs (108 to 128 atoms): 114 to 2,415 s each on 16 vCPUs (AMD EPYC, Intel Xeon).", "r²SCAN+rVV10 single point on a slab in our DFT code, with a search for lower electronic states, 2 runs (108 to 128 atoms): 337 to 2,309 s each on 16 vCPUs (AMD EPYC).", "optB88-vdW single point on a slab in our DFT code, with a search for lower electronic states, 2 runs (108 to 128 atoms): 138 to 781 s each on 16 vCPUs (AMD EPYC).", "RPBE single point on a slab in our DFT code, with a search for lower electronic states, 2 runs (108 to 128 atoms): 93 to 745 s each on 16 vCPUs (AMD EPYC).", "searches for saddles and their ends with a learned potential, and not DFT (128 atoms): 64 s on one shared H100.", "rev-vdW-DF2 force constants of an adsorbate by finite differences in our DFT code, 4 runs (128 atoms): 2,722 to 6,147 s each on 16 vCPUs (Intel Xeon)."]}